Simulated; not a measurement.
{"material": "monolayer MoSe₂ on IrTe₂", "family": "contacts to monolayer semiconductors", "design": {"channel": "MoSe2", "contact": "IrTe2", "face": null}, "system": "monolayer MoSe₂ on IrTe₂", "channel": "MoSe₂", "contact": "IrTe₂", "contact_structure": "1T", "contact_face": "(0001)", "method": "One unstrained sheet on a slab of the contact, relaxed in r²SCAN+rVV10 by our DFT code, with 0.1 eV of Gaussian smearing, from a structure that the learned potential PET-MAD had chosen and relaxed. The free sheet's HSE06 band edges, with spin–orbit shifts from r²SCAN in VASP, are placed by the electrostatic potential at the sheet's innermost atoms. The values are the cells' weighted mean.", "check_against_measurements": {"summary": "Against published spectra of 18 monolayers on clean conductors (such as those of Bruix et al.), hole barriers were 0.20 eV off (root mean square, and 0.64 at worst), and the change from one channel to another 0.13 eV off, while three monolayer transistors' electron barriers (Xing et al. and Liu et al.) were 0.16 to 0.63 eV under the calculated ones. The change from one contact to another is much less sure: in those spectra it was 0.23 eV off, no better than predicting no change (0.20), and in devices, mostly of thicker flakes that were calculated as one sheet, it was 0.34 eV off against 0.42, a gain that rests on one laboratory's series, with only 5 of 14 large calculated changes measured at half their size or more. One more measured contact gave no result, as its relaxation didn't settle. A later comparison, with one spectrum each of MoSSe, WSSe, PtTe₂, phosphorene, arsenene and PbI₂ (such as that of Sakano et al.), was worse: their hole barriers were 0.38 eV off (0.73 for phosphorene), and a change of channel 0.41 eV, against 0.73 for predicting none. Beyond those, only the dichalcogenides of Mo and W, PtSe₂, InSe and GaSe were compared. The other properties, the metallic compounds and most of the other contacts weren't.", "properties": {"electron barrier": {"bar": "missed, with an error of 0.23 eV in a change of contact in spectra, against 0.20 for predicting no change, though it met the bar in devices and, over all the spectra, for a change of channel", "least_change_taken_as_resolved": "0.45 eV"}, "hole barrier": {"bar": "missed, with an error of 0.23 eV in a change of contact in spectra, against 0.20 for predicting no change, though it met the bar in devices and, over all the spectra, for a change of channel", "least_change_taken_as_resolved": "0.45 eV"}}, "failed": {"a barrier's change between two contacts, against spectra": "an error in a change of 0.23 eV, against a bar of 0.40 and 0.20 for predicting no change, though it beat that against devices"}}, "limits": "This is an ideal, clean and static contact to an undoped sheet, unlike a metal that is evaporated straight onto one. The free sheet's edges are moved rigidly, which leaves out the contact's screening of the gap and the mixing of their states. Barriers read from transistors can be far lower. Only pure Fe, Co and Ni have spin, and no charge density wave is looked for, though a contact's free top layer can relax into one. The sheet can shift one thin slab's work function by up to about 0.3 eV.", "definitions": "The electron barrier is the sheet's conduction edge less the Fermi level, and the hole barrier the Fermi level less its valence edge. The spacing is between the two facing planes of atoms. The work of separation parts the two without letting either relax.", "free_sheet": {"structure": "2H", "lattice_A": [3.304, 3.304], "ionisation_energy_eV": 5.622, "electron_affinity_eV": 3.817}, "values": {"electron_barrier_eV": 0.973, "hole_barrier_eV": 0.832, "work_function_of_slab_underside_eV": 5.082, "vacuum_level_change_on_adding_sheet_eV": -0.287, "rigid_work_of_separation_J_per_m2": 0.343, "spacing_between_outer_planes_A": 3.378}, "cells": [{"contact_thickness": "2 layers", "contact_strains": [0.0072, 0.0072], "area_A2": 122.88, "weight": 0.818, "values": {"electron_barrier_eV": 0.94, "hole_barrier_eV": 0.865, "work_function_of_slab_underside_eV": 5.086, "vacuum_level_change_on_adding_sheet_eV": -0.324, "rigid_work_of_separation_J_per_m2": 0.353, "spacing_between_outer_planes_A": 3.335}, "largest_force_eV_per_A": 0.023, "structure_from_learned_potential": {"cell_A": [[-3.304, 11.444, 0.0], [-8.259, -8.583, 0.0], [0.0, 0.0, 28.818]], "symbols": ["Mo", "Se", "Se", "Mo", "Se", "Se", "Mo", "Se", "Se", "Mo", "Se", "Se", "Mo", "Se", "Se", "Mo", "Se", "Se", "Mo", "Se", "Se", "Mo", "Se", "Se", "Mo", "Se", "Se", "Mo", "Se", "Se", "Mo", "Se", "Se", "Mo", "Se", "Se", "Mo", "Se", "Se", "Te", "Te", "Te", "Te", "Te", "Te", "Te", "Te", "Te", "Ir", "Ir", "Ir", "Ir", "Ir", "Ir", "Ir", "Ir", "Ir", "Te", "Te", "Te", "Te", "Te", "Te", "Te", "Te", "Te", "Te", "Te", "Te", "Te", "Te", "Te", "Te", "Te", "Te", "Ir", "Ir", "Ir", "Ir", "Ir", "Ir", "Ir", "Ir", "Ir", "Te", "Te", "Te", "Te", "Te", "Te", "Te", "Te", "Te"], "positions_A": [[-13.932, -0.493, 20.132], [-13.922, 1.408, 21.798], [-13.933, 1.426, 18.484], [-15.578, 2.368, 20.157], [-15.579, 4.274, 21.818], [-15.593, 4.281, 18.515], [-17.241, 5.225, 20.17], [-17.244, 7.143, 21.809], [-17.247, 7.119, 18.502], [-12.278, 2.367, 20.136], [-12.275, 4.273, 21.793], [-12.29, 4.28, 18.482], [-13.934, 5.233, 20.15], [-13.934, 7.14, 21.798], [-13.947, 7.136, 18.487], [-15.593, 8.091, 20.143], [-15.588, 9.998, 21.793], [-15.589, 9.991, 18.476], [-10.63, 5.227, 20.129], [-10.63, 7.13, 21.788], [-10.626, 7.136, 18.473], [-12.281, 8.084, 20.133], [-12.288, 9.985, 21.796], [-12.269, 9.994, 18.485], [-13.934, 10.943, 20.133], [-13.937, 12.848, 21.794], [-13.926, 12.85, 18.479], [-7.334, 5.224, 20.141], [-7.326, 7.135, 21.791], [-7.324, 7.132, 18.478], [-8.976, 8.085, 20.135], [-8.973, 9.985, 21.806], [-8.963, 10.006, 18.499], [-10.626, 10.94, 20.156], [-10.638, 12.849, 21.816], [-10.618, 12.845, 18.512], [-12.284, 13.802, 20.146], [-12.288, 15.716, 21.794], [-12.28, 15.701, 18.481], [-2.174, 7.664, 15.104], [-4.892, 4.802, 15.06], [-1.045, 3.827, 15.08], [-7.694, 1.966, 15.04], [-3.813, 0.952, 15.033], [0.032, 0.027, 15.096], [-6.605, -1.899, 15.058], [-6.034, 8.586, 15.095], [-8.783, 5.764, 15.08], [-2.685, 5.437, 13.723], [-5.466, 2.57, 13.718], [-1.602, 1.608, 13.708], [-8.244, -0.287, 13.72], [-4.38, -1.284, 13.715], [-3.83, 9.24, 13.74], [-7.126, -4.12, 13.684], [-6.573, 6.372, 13.715], [-9.354, 3.547, 13.703], [-8.761, -2.504, 12.335], [-3.258, 3.213, 12.364], [-7.688, -6.328, 12.311], [-6.024, 0.337, 12.37], [-2.176, -0.621, 12.362], [-9.896, 1.306, 12.362], [-4.913, -3.494, 12.334], [-4.359, 7.015, 12.37], [-7.129, 4.149, 12.354], [-2.202, 7.63, 9.722], [-4.956, 4.768, 9.722], [-1.101, 3.815, 9.722], [-7.708, 1.907, 9.722], [-3.854, 0.954, 9.722], [0.0, 0.0, 9.722], [-6.607, -1.907, 9.722], [-6.057, 8.583, 9.722], [-8.81, 5.722, 9.722], [-2.753, 5.404, 8.388], [-5.506, 2.543, 8.388], [-1.652, 1.59, 8.388], [-8.259, -0.318, 8.388], [-4.405, -1.272, 8.388], [-3.854, 9.219, 8.388], [-7.158, -4.133, 8.388], [-6.607, 6.358, 8.388], [-9.36, 3.497, 8.388], [-8.81, -2.543, 7.0], [-3.304, 3.179, 7.0], [-7.708, -6.358, 7.0], [-6.057, 0.318, 7.0], [-2.202, -0.636, 7.0], [-9.911, 1.272, 7.0], [-4.956, -3.497, 7.0], [-4.405, 6.994, 7.0], [-7.158, 4.133, 7.0]]}, "structure_after_dft": {"cell_A": [[-3.304, 11.444, 0.0], [-8.259, -8.583, 0.0], [0.0, 0.0, 28.818]], "symbols": ["Mo", "Se", "Se", "Mo", "Se", "Se", "Mo", "Se", "Se", "Mo", "Se", "Se", "Mo", "Se", "Se", "Mo", "Se", "Se", "Mo", "Se", "Se", "Mo", "Se", "Se", "Mo", "Se", "Se", "Mo", "Se", "Se", "Mo", "Se", "Se", "Mo", "Se", "Se", "Mo", "Se", "Se", "Te", "Te", "Te", "Te", "Te", "Te", "Te", "Te", "Te", "Ir", "Ir", "Ir", "Ir", "Ir", "Ir", "Ir", "Ir", "Ir", "Te", "Te", "Te", "Te", "Te", "Te", "Te", "Te", "Te", "Te", "Te", "Te", "Te", "Te", "Te", "Te", "Te", "Te", "Ir", "Ir", "Ir", "Ir", "Ir", "Ir", "Ir", "Ir", "Ir", "Te", "Te", "Te", "Te", "Te", "Te", "Te", "Te", "Te"], "positions_A": [[-13.932, -0.488, 20.062], [-13.913, 1.411, 21.733], [-13.932, 1.434, 18.415], [-15.572, 2.375, 20.101], [-15.571, 4.279, 21.769], [-15.594, 4.289, 18.468], [-17.24, 5.227, 20.124], [-17.246, 7.151, 21.755], [-17.252, 7.116, 18.45], [-12.271, 2.371, 20.066], [-12.268, 4.276, 21.729], [-12.292, 4.286, 18.412], [-13.932, 5.238, 20.092], [-13.933, 7.149, 21.736], [-13.953, 7.138, 18.422], [-15.597, 8.093, 20.081], [-15.588, 10.005, 21.724], [-15.592, 9.99, 18.4], [-10.628, 5.228, 20.06], [-10.627, 7.133, 21.718], [-10.624, 7.138, 18.398], [-12.281, 8.086, 20.064], [-12.288, 9.984, 21.731], [-12.263, 9.994, 18.413], [-13.931, 10.942, 20.062], [-13.936, 12.845, 21.727], [-13.921, 12.85, 18.406], [-7.335, 5.227, 20.08], [-7.323, 7.142, 21.725], [-7.324, 7.131, 18.405], [-8.972, 8.089, 20.067], [-8.966, 9.984, 21.748], [-8.955, 10.012, 18.439], [-10.62, 10.939, 20.097], [-10.639, 12.845, 21.764], [-10.611, 12.844, 18.462], [-12.279, 13.799, 20.085], [-12.291, 15.717, 21.732], [-12.278, 15.697, 18.416], [-2.203, 7.641, 15.116], [-4.924, 4.779, 15.079], [-1.075, 3.808, 15.09], [-7.724, 1.936, 15.062], [-3.85, 0.931, 15.053], [-0.004, 0.003, 15.102], [-6.632, -1.921, 15.082], [-6.061, 8.562, 15.113], [-8.809, 5.738, 15.098], [-2.721, 5.415, 13.784], [-5.499, 2.55, 13.786], [-1.644, 1.589, 13.773], [-8.269, -0.308, 13.786], [-4.414, -1.304, 13.785], [-3.863, 9.217, 13.796], [-7.149, -4.138, 13.752], [-6.602, 6.35, 13.78], [-9.378, 3.524, 13.772], [-8.792, -2.529, 12.383], [-3.295, 3.193, 12.397], [-7.721, -6.352, 12.367], [-6.054, 0.314, 12.405], [-2.21, -0.645, 12.401], [-9.927, 1.282, 12.404], [-4.942, -3.516, 12.375], [-4.393, 6.992, 12.401], [-7.161, 4.129, 12.391], [-2.202, 7.63, 9.784], [-4.956, 4.768, 9.784], [-1.101, 3.815, 9.784], [-7.708, 1.907, 9.784], [-3.854, 0.954, 9.784], [0.0, 0.0, 9.784], [-6.607, -1.907, 9.784], [-6.057, 8.583, 9.784], [-8.81, 5.722, 9.784], [-2.753, 5.404, 8.421], [-5.506, 2.543, 8.421], [-1.652, 1.59, 8.421], [-8.259, -0.318, 8.421], [-4.405, -1.272, 8.421], [-3.854, 9.219, 8.421], [-7.158, -4.133, 8.421], [-6.607, 6.358, 8.421], [-9.36, 3.497, 8.421], [-8.81, -2.543, 7.068], [-3.304, 3.179, 7.068], [-7.708, -6.358, 7.068], [-6.057, 0.318, 7.068], [-2.202, -0.636, 7.068], [-9.911, 1.272, 7.068], [-4.956, -3.497, 7.068], [-4.405, 6.994, 7.068], [-7.158, 4.133, 7.068]]}}, {"contact_thickness": "2 layers", "contact_strains": [-0.0324, -0.0324], "area_A2": 37.81, "weight": 0.182, "values": {"electron_barrier_eV": 1.121, "hole_barrier_eV": 0.684, "work_function_of_slab_underside_eV": 5.064, "vacuum_level_change_on_adding_sheet_eV": -0.12, "rigid_work_of_separation_J_per_m2": 0.297, "spacing_between_outer_planes_A": 3.57}, "largest_force_eV_per_A": 0.033, "structure_from_learned_potential": {"cell_A": [[6.607, 0.0, 0.0], [-3.304, 5.722, 0.0], [0.0, 0.0, 29.47]], "symbols": ["Mo", "Se", "Se", "Mo", "Se", "Se", "Mo", "Se", "Se", "Mo", "Se", "Se", "Te", "Te", "Te", "Ir", "Ir", "Ir", "Te", "Te", "Te", "Te", "Te", "Te", "Ir", "Ir", "Ir", "Te", "Te", "Te"], "positions_A": [[3.335, 5.628, 20.813], [3.334, 7.534, 22.47], [3.335, 7.534, 19.156], [1.686, 8.491, 20.813], [1.682, 10.396, 22.47], [1.681, 10.398, 19.156], [6.639, 5.622, 20.814], [6.638, 7.534, 22.467], [6.639, 7.534, 19.169], [4.983, 8.49, 20.813], [4.987, 10.395, 22.47], [4.991, 10.397, 19.156], [0.014, 0.01, 15.61], [3.315, 1.922, 15.545], [0.013, 3.825, 15.623], [1.086, 1.922, 14.114], [-2.168, 3.846, 14.113], [1.123, 5.708, 14.118], [-1.106, 1.916, 12.655], [2.226, 3.816, 12.659], [2.221, 0.031, 12.656], [0.0, 0.0, 9.943], [3.304, 1.907, 9.943], [0.0, 3.815, 9.943], [1.101, 1.907, 8.503], [-2.202, 3.815, 8.503], [1.101, 5.722, 8.503], [-1.101, 1.907, 7.0], [2.202, 3.815, 7.0], [2.202, 0.0, 7.0]]}, "structure_after_dft": {"cell_A": [[6.607, 0.0, 0.0], [-3.304, 5.722, 0.0], [0.0, 0.0, 29.47]], "symbols": ["Mo", "Se", "Se", "Mo", "Se", "Se", "Mo", "Se", "Se", "Mo", "Se", "Se", "Te", "Te", "Te", "Ir", "Ir", "Ir", "Te", "Te", "Te", "Te", "Te", "Te", "Ir", "Ir", "Ir", "Te", "Te", "Te"], "positions_A": [[3.337, 5.629, 20.807], [3.338, 7.535, 22.467], [3.338, 7.536, 19.147], [1.686, 8.489, 20.811], [1.683, 10.396, 22.467], [1.682, 10.396, 19.147], [6.64, 5.625, 20.811], [6.641, 7.534, 22.47], [6.641, 7.532, 19.168], [4.989, 8.49, 20.811], [4.99, 10.397, 22.467], [4.99, 10.397, 19.147], [0.001, -0.001, 15.604], [3.304, 1.915, 15.542], [0.002, 3.814, 15.602], [1.076, 1.906, 14.105], [-2.184, 3.841, 14.102], [1.113, 5.703, 14.107], [-1.115, 1.907, 12.677], [2.21, 3.804, 12.683], [2.212, 0.015, 12.674], [0.0, 0.0, 9.923], [3.304, 1.907, 9.923], [0.0, 3.815, 9.923], [1.101, 1.907, 8.514], [-2.202, 3.815, 8.514], [1.101, 5.722, 8.514], [-1.101, 1.907, 7.016], [2.202, 3.815, 7.016], [2.202, 0.0, 7.016]]}}], "run_times": ["starting structure from the learned potential PET-MAD, 2 runs (30 to 93 atoms): 18 to 34 s each on 16 vCPUs (AMD EPYC).", "r²SCAN+rVV10 relaxation in our DFT code, 2 runs (30 to 93 atoms): 83 to 1,450 s each on 16 vCPUs (AMD EPYC).", "r²SCAN+rVV10 single point in our DFT code (93 atoms): 117 s on 60 vCPUs (AMD EPYC).", "r²SCAN+rVV10 single points on the whole and its two parts in our DFT code (93 atoms): 304 s on 16 vCPUs (AMD EPYC).", "r²SCAN+rVV10 single point in our DFT code (30 atoms): 98 s on 16 vCPUs (Intel Xeon).", "r²SCAN+rVV10 single points on the whole and its two parts in our DFT code (30 atoms): 114 s on 16 vCPUs (Intel Xeon)."]}